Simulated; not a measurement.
{"formula": "BSeS", "space_group": "P-1", "property": "band gap under pressure", "method": {"name": "r²SCAN+rVV10, from cells of slightly less and more volume with the shape and atoms relaxed, at 0 K", "program": "dft", "known_error": "In our tests of r²SCAN on nine mostly stiff crystals without moments, the gap's dE/d ln V was on average 1.0 eV from the measured one and its dE/dP 7 meV per GPa, though a soft crystal's error per GPa can be many times that."}, "notes": ["Its molecules, chains or layers are only weakly bound to one another, so the modulus, and any slope per GPa, is rough.", "The remaining notes are on the crystal's structure and ground state.", "The gap in r²SCAN+rVV10 is typically 20 to 30% too narrow, by our tests."], "values": {"gap_slope_with_pressure_meV_per_GPa": -117, "gap_slope_with_log_volume_eV": 1.35, "least_direct_gap_slope_with_log_volume_eV": 2.14, "hydrostatic_bulk_modulus_GPa": 11.5}, "structure": {"cell": {"a": 4.104, "b": 5.675, "c": 6.256, "alpha": 87.86, "beta": 78.85, "gamma": 71.41}, "sites": [["B", "2i", 0.1336, 0.0655, 0.3499], ["Se", "2i", 0.3621, 0.1929, 0.097], ["S", "2i", 0.1312, 0.7486, 0.4068]], "relaxed_in": "r²SCAN+rVV10", "starting_structure": "a calculated one from the Alexandria database"}, "ground_state": {"method": "r²SCAN+rVV10", "program": "dft", "energy_above_hull_meV_per_atom": 74, "band_gap_eV": 1.95, "magnetic_order": "none"}, "notes_on_the_results": {"notes": ["With 2% less and more volume (steps of 0.02 in ln V), and the shape and atoms relaxed, the pressure changes by +0.25 and −0.21 GPa, which is a bulk modulus of 11.5 GPa. Each 1% of volume changes a by 0.46%, b by 0.39% and c by 0.23%, and the angles too.", "The r²SCAN+rVV10 gap changes by −27 meV when squeezed and by +27 meV when stretched, so dE/d ln V is 1.35 eV and dE/dP is −117.1 meV per GPa.", "The least direct gap changes by −43 meV when squeezed and by +42 meV when stretched, so its dE/d ln V is 2.14 eV and its dE/dP is −185.7 meV per GPa."]}, "run_times": {"this_property": ["r²SCAN+rVV10 relaxation in a fixed cell, 9 runs (6 atoms, 315 k-points): from 7 s (1 step) to 19 s (5 steps) on 16 vCPUs (AMD EPYC), summing to 2.0 min.", "r²SCAN+rVV10 single point with band energies, 3 runs (6 atoms, bands at 119 k-points): from 9 s (72 k-points) to 11 s (84 k-points) on 4 vCPUs (AMD EPYC), summing to 31 s.", "Together these used 34 vCPU-minutes."]}}